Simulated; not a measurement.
{"formula": "SrCaAg2", "space_group": "P4/mmm", "property": "Bader charges", "method": {"name": "r²SCAN, with Bader's analysis of the density", "program": "our DFT code", "known_error": "In our tests on over 100 crystals, our DFT code's and VASP's mean charges of an element differed by 0.01 e in the median, and by about 0.3 e at most, in perchlorates, where our DFT code's match a calculation with all the electrons."}, "notes": ["A Bader charge is not an oxidation state: in a salt it's usually smaller, and in an alloy it also counts how the atoms share the space.", "Our own script averages the atoms' charges, and gives any maximum of the density on a bond between two like atoms of a non-metal or metalloid to those atoms.", "Electrons between the atoms, as in an electride, count as an atom's unless the density has a maximum there."], "structure": {"cell": {"a": 3.815, "c": 7.501}, "sites": [["Sr", "1a", 0, 0, 0], ["Ca", "1b", 0, 0, 0.5], ["Ag", "2h", 0.5, 0.5, 0.2802]], "relaxed_in": "r²SCAN", "starting_structure": "a calculated one from the Alexandria database"}, "values": {"mean_charges_e": {"Sr": 1.27, "Ca": 1.34, "Ag": -1.31}, "mean_basin_volumes_Å3": {"Sr": 21.7, "Ca": 15.1, "Ag": 36.2}}, "ground_state": {"method": "r²SCAN", "program": "our DFT code", "energy_above_hull_meV_per_atom": 45, "magnetic_order": "none"}, "notes_on_the_results": {"notes": ["The remaining notes are on the crystal's structure and ground state.", "Another structure of this formula, one from Alexandria in space group Amm2, lies 33 meV per atom below the crystal."]}, "run_times": {"this_property": ["Our DFT code, r²SCAN single point with Bader charges (4 atoms, 1,960 k-points): 15 s on 4 vCPUs (AMD EPYC)."]}}